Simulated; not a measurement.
{"formula": "Zr3NiIr2Zn3", "space_group": "P-62m", "property": "relaxed structure and formation energy", "method": {"name": "r²SCAN", "program": "dft", "known_error": "On alloys and other crystals with few anions or none in our tests, it missed measured formation enthalpies by 0.05 eV per atom and volumes by 1.5% on average. Its competing phases and elements may have used any of our builds. Put on one zero, their energies agreed within 0.13 meV per atom in nine of ten, but about one magnetic run in fifty ended in another state."}, "notes": ["A learned potential took the relaxation's first steps, and DFT finished it. No distortion of lower symmetry was looked for, except any that an order of spins or orbitals brings, so the crystal may be unstable against one.", "The values with spin–orbit coupling rest on a further run, with no atom moved. All the others leave it out.", "The hull is built from a list of measured and predicted phases of these elements, in the same method. Most of those were relaxed by a learned potential and then loosely by DFT, which in a few left the potential's cell as it was.", "In our tests the cohesive energies of 22 transition metals missed by 0.4 eV per atom on average, and a compound carries its elements' errors in proportion.", "The states at the Fermi level are averaged over about 0.1 eV.", "The formation energy is relative to ω-Zr (lower in r²SCAN than its usual form), ferromagnetic fcc Ni, fcc Ir and hcp Zn.", "Our list of phases has no other structure of this formula, so none was compared."], "structure": {"cell": {"a": 7.059, "c": 3.442}, "sites": [["Zr", "3f", 0.4027, 0, 0], ["Ni", "1a", 0, 0, 0], ["Ir", "2d", "1/3", "2/3", 0.5], ["Zn", "3g", 0.7522, 0, 0.5]], "relaxed_in": "r²SCAN", "before_relaxation": {"source": "a calculated one from the Open Quantum Materials Database", "space_group": "P-62m", "cell": {"a": 7.116, "c": 3.459}, "sites": [["Zr", "3f", 0.4017, 0, 0], ["Ni", "1a", 0, 0, 0], ["Ir", "2d", "1/3", "2/3", 0.5], ["Zn", "3g", 0.7508, 0, 0.5]]}}, "values": {"formation_energy_eV_per_atom": -0.651, "energy_above_hull_meV_per_atom": 39, "cohesive_energy_eV_per_atom": 5.14, "band_gap_eV": 0.0, "states_at_fermi_level_per_eV_per_atom": 0.66, "unenhanced_sommerfeld_coefficient_mJ_per_K2_per_mol_of_atoms": 1.55, "density_g_per_cm3": 10.2, "volume_Å3_per_atom": 16.51, "magnetic_order": "none", "formation_energy_with_spin_orbit_eV_per_atom": -0.65, "band_gap_with_spin_orbit_eV": 0.0, "states_at_fermi_level_with_spin_orbit_per_eV_per_atom": 0.59, "dimensions_of_bonding": 3, "is_polar": false, "nearest_neighbours_Å": {"Ni–Zn": 2.45, "Ir–Zn": 2.71, "Zr–Ir": 2.75}, "neighbours": {"Zr": "4 Ir at 2.75 Å, 1 Ni at 2.84 Å, 6 Zn (2 at 3.01 and 4 at 3.02 Å) and 2 Zr at 3.44 Å", "Ni": "6 Zn at 2.45 Å and 3 Zr at 2.84 Å", "Ir": "3 Zn at 2.71 Å and 6 Zr at 2.75 Å", "Zn": "2 Ni at 2.45 Å (89° apart), 2 Ir at 2.71 Å, 6 Zr (2 at 3.01 and 4 at 3.02 Å) and 2 Zn at 3.03 Å"}, "shortest_distances_of_other_pairs_Å": {"Ni–Ni": 3.44, "Ir–Ir": 3.44}, "lowest_mixture_of_other_formulas": [{"formula": "ZrIrZn", "space_group": "Cmcm", "share_of_atoms": 0.667, "formation_energy_eV_per_atom": -0.81, "structure_is_from": "Alexandria"}, {"formula": "ZrNiZn", "space_group": "P-62m", "share_of_atoms": 0.333, "formation_energy_eV_per_atom": -0.448, "structure_is_from": "OQMD"}], "energy_above_that_mixture_meV_per_atom": 39}, "notes_on_the_results": {"notes": ["No lower state came from starting with parallel spins."]}, "run_times": {"relaxation_and_ground_state": ["The learned potential PET-OMat, first guess at the structure, which DFT may not use (9 atoms): 11 s on 4 vCPUs (AMD EPYC).", "r²SCAN single point, 5 runs (9 atoms): from 12 s (275 k-points, spin-polarised, light settings) to 36 s (735 k-points) on 4 vCPUs (AMD EPYC), summing to 1.9 min.", "r²SCAN relaxation (9 atoms, 297 k-points, 8 steps): 33 s on 4 vCPUs (AMD EPYC).", "r²SCAN relaxation (9 atoms, 735 k-points, 6 steps): 19 s on 16 vCPUs (AMD EPYC).", "r²SCAN single point with band energies (9 atoms, 432 k-points, bands at 158 k-points): 12 s on 16 vCPUs (AMD EPYC).", "r²SCAN single point with density of states (9 atoms, 144 k-points, 1,152-point k-mesh for the density of states): 21 s on 4 vCPUs (AMD EPYC).", "r²SCAN+SOC single point with density of states (9 atoms, 144 k-points, 1,152-point k-mesh for the density of states): 24 s on 16 vCPUs (AMD EPYC).", "Together these used 27 vCPU-minutes."]}}